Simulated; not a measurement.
{"formula": "LuNbO4", "space_group": "I4_1/a", "property": "point defect", "of": {"defect": "W on Nb's site"}, "method": {"name": "DD-RSH-CAM supercell at one k-point, with the atoms held where r²SCAN left them after a search in PBEsol, and corrected for its size", "program": "VASP 6.6.1, with our DFT code for the band gap and the permittivities, and pydefect 0.10.1 for the correction", "known_error": "Seventeen donors' levels were 0.19 eV from measured ones on average, but the six deeper than 0.1 eV were 0.4 off and the worst 1.7."}, "notes": ["Charges from +1 to −1 were calculated, in a supercell of 60 atoms whose images lie 9.8 Å apart. There, at one mean-value k-point, away from Γ, VASP relaxed nine defect structures with PBEsol, and then, with r²SCAN, the best at each charge that the defect held. A relaxation stops, often at its first step in the second functional, once it is predicted to gain under 4 meV more in the first or 8 meV in the second, and that gain is counted. One that runs out of steps may have up to 50 meV left. The size correction (after Kumagai and Oba) uses a static permittivity of 15 to 23 by axis.", "Where W has a partly filled d or f shell, its levels are less sure, since its structures and spins come from semilocal functionals, and a hybrid too can misplace such a shell.", "Only the nearest neighbours are listed, so longer bonds may be left out.", "The remaining notes are on the crystal's structure and ground state.", "In a wide-gap oxide of Ti, V, Nb, Ta, Mo or W, the gap in r²SCAN is typically 0 to 15% below the measured edge of absorption, by our tests."], "caution": "Some of these results are doubtful; see the notes after them.", "structure": {"origin_choice": 2, "cell": {"a": 5.134, "c": 10.816}, "sites": [["Lu", "4a", 0, 0.25, 0.125], ["Nb", "4b", 0, 0.25, 0.625], ["O", "16f", 0.1828, 0.0024, 0.2845]], "relaxed_in": "r²SCAN", "starting_structure": "a guess, made by putting other elements into another crystal's structure, and relaxing or resizing it with learned potentials"}, "values": {"host_band_gap_eV": 6.46, "stable_charges": [1, 0], "further_charges_may_be_stable": true, "transition_levels": [{"charges": "+1/0", "above_valence_band_eV": 4.37, "below_conduction_band_eV": 2.1}]}, "ground_state": {"method": "r²SCAN", "program": "our DFT code", "energy_above_hull_meV_per_atom": 0, "magnetic_order": "none"}, "notes_on_the_results": {"notes": ["VASP then ran DD-RSH-CAM on three of the defect's structures and on the perfect cell, with the atoms held. Those are the states that were stable in r²SCAN or might become so, with any other spin that lay lowest in PBEsol but that neither of the two could hold, and the hybrid hasn't tested any other charge. The valence-band top is the perfect cell's highest level, moved by r²SCAN's step from its k-point to the true top, and the gap of 6.5 eV is DD-RSH-CAM's by our DFT code. DD-RSH-CAM's share of exact exchange falls from 100% at short range to 22% at long range, which is the inverse of the crystal's electronic permittivity, and is half way between at 0.3 Å. Where a band edge is made of d levels whose shell isn't full, DD-RSH-CAM's gap can be far too wide: by 1 to 3 eV in the monoxides from MnO to NiO (Liu et al., 2020, J. Phys.: Condens. Matter 32, 015502). In our tests it is 0.7 eV too wide in TiO₂, whose shell is empty, and in LiCoO₂, whose cobalt has no moment, it is 6.5 eV where HSE06 gives 4.2.", "The study in r²SCAN has these doubts. At a charge of −1, but for the move of the conduction-band bottom to HSE06's, electrons are bound hardly more deeply than in the perfect crystal, if at all, and may lie on the host. So that charge isn't counted. Whether a charge more negative than 0 is stable isn't known, since that turns on an energy that this method can't give. The hybrid ran only on its structures, so a level beside a charge of −1 isn't settled here either.", "As the Fermi level rises through the gap, the defect's charge goes from +1 to 0. (+1/0) lies 4.37 eV above the valence-band top and 2.10 eV below the conduction-band bottom. No negative state was found to be stable in the gap (though the crossing (0/−1) lies only 0.18 eV inside the conduction band).", "Counting from the valence-band top, the study from r²SCAN's energies, in HSE06's gap of 5.4 eV, has (+1/0) at 3.98 eV; (0/−1) at 5.14 eV. That puts (+1/0) 1.37 eV and (0/−1) 0.21 eV below HSE06's conduction-band bottom. Not all of that study's levels are settled.", "At a charge of +1, it has 4 O at 1.81 Å, where Nb had 4 O at 1.88 Å. At a charge of 0, with one unpaired electron and 86% of the atoms' spin on one W, it has 4 O at 1.86 Å, where Nb had 4 O at 1.88 Å.", "At a charge of −1, DD-RSH-CAM leaves a force of 1.8 eV/Å, net of any in the perfect cell, on an atom of a localised state that misses being stable by 0.18 eV, so that state might gain up to some tenths of an eV by relaxing.", "Another form of this crystal is 2 meV per atom lower, so this one may be unstable to a distortion that this supercell can't hold."]}, "run_times": {"this_property": ["Our DFT code, r²SCAN DFPT permittivity and Born charges with their ground state (12 atoms, 75 k-points, further k-points of its own for the field's response): 14 s on 16 vCPUs (Intel Xeon).", "Our DFT code, RPA@r²SCAN dielectric matrix at one q-point with its ground state (12 atoms, 9 k-points, 1,280 empty bands, 150 eV screening cutoff): 18 s on 16 vCPUs (AMD EPYC).", "Our DFT code, DD-RSH-CAM single point (12 atoms, 32 k-points): 18 s on 16 vCPUs (AMD EPYC).", "Our DFT code, DD-RSH-CAM's screened stand-in single point with band energies (12 atoms, 32 k-points, bands at 2 k-points): 35 s on 16 vCPUs (AMD EPYC).", "Our DFT code, r²SCAN single point (12 atoms, 75 k-points): 7 s on 4 vCPUs (AMD EPYC).", "Our DFT code, HSE06 single point with band energies (12 atoms, 32 k-points, bands at 2 k-points): 26 s on 16 vCPUs (AMD EPYC).", "Our DFT code, r²SCAN single point with band energies (12 atoms, 128 k-points, bands at 4 k-points): 8 s on 4 vCPUs (AMD EPYC).", "Our DFT code, r²SCAN DFPT Γ-point phonons, permittivity and Born charges with their ground state (12 atoms, 75 k-points, further k-points of its own for the field's response): 24 s on 16 vCPUs (AMD EPYC).", "pydefect, finite-size charge corrections, 11 runs: 2 to 3 s each on 4 vCPUs (AMD EPYC), summing to 30 s.", "Its runs, timed or not, include those on the perfect crystal, and the semilocal search for the defect's structures."]}}